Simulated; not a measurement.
{"formula": "Sc12Fe6Al", "space_group": "Im-3", "property": "relaxed structure and formation energy", "method": {"name": "r²SCAN", "program": "dft", "known_error": "On magnetic metals in our tests, it missed measured formation enthalpies by 0.08 eV per atom and volumes by 2% on average. Its competing phases and elements may have used any of our builds. Put on one zero, their energies agreed within 0.13 meV per atom in nine of ten, but about one magnetic run in fifty ended in another state."}, "notes": ["A learned potential took the relaxation's first steps, and DFT finished it. No distortion of lower symmetry was looked for, except any that an order of spins or orbitals brings, so the crystal may be unstable against one.", "The hull is built from a list of measured and predicted phases of these elements, in the same method. Most of those were relaxed by a learned potential and then loosely by DFT, which in a few left the potential's cell as it was.", "In our tests the cohesive energies of 22 transition metals missed by 0.4 eV per atom on average, and a compound carries its elements' errors in proportion.", "The states at the Fermi level are averaged over about 0.1 eV.", "The formation energy is relative to hcp Sc (ferromagnetic in r²SCAN, unlike the real metal; the moments lower that metal by about 40 meV per Sc atom), ferromagnetic bcc Fe and fcc Al.", "Our list of phases has no other structure of this formula, so none was compared.", "r²SCAN puts the magnetic metals Cr, Fe and Co too low in energy beside many of their compounds, so one that has been made can seem unstable, most of all where that element is among its competing phases. In our tests, the formation energies of CoSb, Co₂P, Zr₂Co, HfCo₂, FeGe, FeSi and Cr₃Si lay about 0.1 to 0.2 eV per atom above measured ones, but those of Pt's alloys with Cr or Fe (CrPt₃, FePt, FePt₃ and Fe₃Pt) lay about as far below.", "r²SCAN can give a metal moments that are too large, or that the real one lacks, and can choose the wrong order."], "structure": {"cell": {"a": 9.067}, "sites": [["Sc", "24g", 0, 0.1927, 0.2909], ["Fe", "12e", 0.1187, 0, 0.5], ["Al", "2a", 0, 0, 0]], "relaxed_in": "r²SCAN", "before_relaxation": {"source": "a calculated one from the Alexandria database", "space_group": "Im-3", "cell": {"a": 8.986}, "sites": [["Sc", "24g", 0, 0.1942, 0.2928], ["Fe", "12e", 0.1181, 0, 0.5], ["Al", "2a", 0, 0, 0]]}}, "values": {"formation_energy_eV_per_atom": -0.03, "energy_above_hull_meV_per_atom": 110, "cohesive_energy_eV_per_atom": 4.24, "band_gap_eV": 0.0, "states_at_fermi_level_per_eV_per_atom": 0.9, "unenhanced_sommerfeld_coefficient_mJ_per_K2_per_mol_of_atoms": 2.11, "density_g_per_cm3": 4.02, "volume_Å3_per_atom": 19.62, "magnetic_order": "ferromagnetic", "kind_of_order_is_decided_in_this_method": true, "net_moment_μB_per_formula_unit": 8.37, "dimensions_of_bonding": 3, "is_polar": false, "nearest_neighbours_Å": {"Fe–Fe": 2.15, "Sc–Fe": 2.55, "Sc–Al": 3.16}, "neighbours": {"Sc": "4 Fe (1 at 2.55, 2 at 2.79 and 1 at 3.19 Å), 1 Al at 3.16 Å and 9 Sc (4 at 3.29, 4 at 3.37 and 1 at 3.50 Å)", "Fe": "1 Fe at 2.15 Å and 8 Sc (2 at 2.55, 4 at 2.79 and 2 at 3.19 Å)", "Al": "12 Sc at 3.16 Å [icosahedron]"}, "lowest_mixture_of_other_formulas": [{"formula": "ScFe2", "space_group": "Fd-3m", "share_of_atoms": 0.474, "formation_energy_eV_per_atom": -0.164, "structure_is_from": "the Materials Project"}, {"formula": "Sc", "share_of_atoms": 0.316}, {"formula": "Sc3Al", "space_group": "P6_3/mmc", "share_of_atoms": 0.21, "formation_energy_eV_per_atom": -0.295, "structure_is_from": "the Materials Project"}], "energy_above_that_mixture_meV_per_atom": 110}, "run_times": {"relaxation_and_ground_state": ["The learned potential PET-OMat, first guess at the structure, which DFT may not use (19 atoms): 12 s on 4 vCPUs (AMD EPYC).", "r²SCAN single point, 3 runs (19 atoms): from 7 s (3×3×3 k-mesh, spin-polarised) to 14 s (108 k-points, spin-polarised, light settings) on 4 vCPUs (AMD EPYC), summing to 28 s.", "r²SCAN single point, 16 runs (spin-polarised): from 6 s (19 atoms, 5×5×5 k-mesh, light settings) to 1.9 min (38 atoms, 128 k-points) on 16 vCPUs, summing to 7.3 min.", "r²SCAN relaxation, 2 runs (spin-polarised, 6 steps): 22 s (19 atoms, 5×5×5 k-mesh) and 34 s (38 atoms, 54 k-points) on 16 vCPUs.", "r²SCAN single point with band energies (19 atoms, 256 k-points, bands at 43 k-points, spin-polarised): 44 s on 16 vCPUs (Intel Xeon).", "Together these used 2.4 vCPU-hours."]}}